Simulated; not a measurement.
{"formula": "Mn2Ga2Se5", "space_group": "P-3m1", "property": "magnetic ground state among collinear orders", "method": {"name": "r²SCAN+rVV10", "program": "dft", "known_error": "On insulators without a U in our tests, it told rightly whether a magnet has a net moment or is an antiferromagnet in 124 of 135, missed measured ordered moments by 0.4 μB on average, and gave an order to 9 of 22 that really have none. Its competing phases and elements may have used one too. Put on one zero, their energies agreed within 0.13 meV per atom in nine of ten, but about one magnetic run in fifty ended in another state."}, "notes": ["The moments are spins alone, and a site's is that within a sphere whose radius is about 0.4 of its atom's shortest bond."], "caution": "Some of these results are doubtful; see the notes after them.", "structure": {"cell": {"a": 3.856, "c": 15.985}, "sites": [["Mn", "2d", "1/3", "2/3", 0.0983], ["Ga", "2d", "1/3", "2/3", 0.6702], ["Se", "1a", 0, 0, 0], ["Se", "2d", "1/3", "2/3", 0.3979], ["Se", "2d", "1/3", "2/3", 0.8153]], "relaxed_in": "r²SCAN+rVV10", "starting_structure": "a calculated one, made by putting other elements into a structure from the Materials Project or the Crystallography Open Database and relaxing it with the learned potential PET-OMat"}, "values": {"magnetic_order": "antiferromagnetic", "kind_of_order_is_decided_in_this_method": true, "net_moment_μB_per_formula_unit": 0.0, "site_moments_μB": {"Mn": [4.32, -4.32]}, "list_of_orders": [{"order": "spins opposed in 5/9 of the Mn–Mn pairs at 3.87 Å, all at 5.47 Å and 2/3 at 13.04 Å", "energy_meV_per_magnetic_atom": -44}, {"order": "the ground state's order (spins opposed in 5/9 of the Mn–Mn pairs at 3.87 Å, all at 5.47 Å and 1/3 at 13.04 Å)", "energy_meV_per_magnetic_atom": -43}, {"order": "spins opposed in 1/3 of the Mn–Mn pairs at 3.87 Å, all at 5.47 Å and none at 13.04 Å", "energy_meV_per_magnetic_atom": -41}, {"order": "spins opposed in 1/3 of the Mn–Mn pairs at 3.87 Å, all at 5.47 Å and all at 13.04 Å", "energy_meV_per_magnetic_atom": -41}, {"order": "parallel spins", "energy_meV_per_magnetic_atom": 0}]}, "ground_state": {"method": "r²SCAN+rVV10", "program": "dft", "energy_above_hull_meV_per_atom": 19}, "notes_on_the_results": {"notes": ["By their coarse meshes of k-points, the list's energies can be several meV off.", "Spins are opposed in 5/9 of the Mn–Mn pairs at 3.85 Å and in all at 5.45 Å. The spins form alternating (102) layers, 3.1 Å apart. The pairs that Se bridges at over 140° are Mn–Se–Mn at 5.45 Å (180°), all opposed.", "This is the lowest state found from nine collinear starts. The list's distances and energies, per Mn, are from rougher runs with fewer k-points, on the structure relaxed from parallel spins. With the two compared states relaxed and with the full k-points, this state lies 46 meV per Mn below parallel spins. The list leaves out further states, from −39 up.", "In its magnetic order, a distortion shifts atoms by up to 0.02 Å, which is averaged out in the structure that is given.", "Calculated moments can open a gap as narrow as this crystal's in one that is really a metal, as r²SCAN's do in TaSe₂, though a real gap may also be wider."]}}